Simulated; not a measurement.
{"formula": "V(CO3)2", "space_group": "P2_1/c", "property": "lattice thermal conductivity", "of": {"temperature_K": 600}, "method": {"name": "the phonons' Boltzmann equation with three-phonon, four-phonon and isotope scattering but none by spins, and wave-like tunnelling between branches, on forces from r²SCAN+U", "program": "The DFT code, phono3py 4.13 and FourPhonon 1.3, with our own scripts for the force constants", "known_error": "In our test of r²SCAN near 300 K on 7 crystals with such strongly damped phonons, it was typically a factor of 1.4 from the measured value, and mostly too low. None of those was a metal or a magnet, or held hydrogen."}, "notes": ["The crystal is taken as perfectly ordered, and any mixing of its elements on one kind of site, as in a solid solution, would usually lower the conductivity, and greatly if their masses differ widely.", "The conductivity is a mean over directions, for the perfect lattice as it is at 0 K, whether or not that survives to this temperature.", "The force constants were fitted to the forces in 78 randomly displaced supercells, with Born charges found by perturbation theory with PBEsol+U, on the crystal as relaxed in that, with a U of 2.4 eV on V.", "The forces are those of the ferromagnetic state that was calculated, at 0 K. Heat that the spins carry is left out, and so is their scattering of phonons. That scattering would lower the lattice's part, above all where the spins are disordered. In our test at 300 K, MnF₂, MnO and MnTe, and NiO and Fe₂O₃ with a U, came out at 0.7 to 1.4 times their measured conductivities, but Cr₂O₃ at 3.4 times.", "The strongest bonds set the cubic forces' share, which says little of a loosely held atom.", "The carriers' medians are weighted by the heat that each mode carries, and that of the free path needn't be the product of the other two. These medians follow whichever modes still carry the heat, so more scattering can raise them.", "The carriers' speed along a direction is only its part that way, and the figures that name no direction are of the mean.", "Branches are counted from the lowest at each wavevector.", "The phonons' mesh has 405 wavevectors, and a listed mode's share of the heat is that of all its equivalent wavevectors together. The modes nearest Γ also stand for the longer waves that the mesh misses, so their shares, and those of the lowest frequencies, depend on the mesh. The four-phonon rates are sampled at random, so the lifetime and share of a mode that is scattered mostly that way can be far off.", "Tunnelling between branches is in the conductivity, and is left out of the shares of the heat and of the medians.", "An element's sites are numbered in the order in which the structure lists them.", "The heat capacity and the diffusivity too are the vibrations' alone.", "Wavevectors q are in the reciprocal axes of the conventional cell.", "The remaining notes are on the crystal's structure and ground state.", "r²SCAN+U can choose the wrong magnetic order, or give one to a crystal that really has none.", "A U can give moments to a compound with one d electron that really has none, as it does the metal SrVO₃, and VO₂, whose ions really pair."], "caution": "Some of these results are doubtful; see the notes after them.", "structure": {"cell": {"a": 4.556, "b": 5.454, "c": 9.163, "beta": 120.24}, "sites": [["V", "2a", 0, 0, 0], ["C", "4e", 0.331, 0.2306, 0.8251], ["O", "4e", 0.0717, 0.1941, 0.8376], ["O", "4e", 0.3093, 0.2043, 0.1863], ["O", "4e", 0.3654, 0.7021, 0.5449]], "relaxed_in": "r²SCAN+U (U = 1 eV on V)", "starting_structure": "a calculated one from the Alexandria database"}, "values": {"conductivity_W_per_m_K": 2.0, "conductivity_by_axis_W_per_m_K": {"a": 2.6, "b": 0.99, "c": 2.3}, "principal_conductivities_W_per_m_K": [0.99, 2.3, 2.9], "isotopically_pure_conductivity_W_per_m_K": 2.0, "conductivity_in_100_nm_grains_W_per_m_K": 1.9, "conductivity_by_axis_within_one_100_nm_grain_W_per_m_K": {"a": 2.5, "b": 0.92, "c": 2.2}, "frequency_below_which_heat_is_carried_in_100_nm_grains_cm-1": {"50%": 91, "90%": 391}, "percent_of_heat_by_the_lowest_three_branches_in_100_nm_grains": 50, "lattice_thermal_diffusivity_mm2_per_s": 0.66, "isochoric_heat_capacity_MJ_per_m3_K": 3.07, "heat_carriers": {"median_free_path_nm": 3.6, "median_speed_km_per_s": 3.3, "median_lifetime_ps": 1.1, "percent_of_heat_capacity_that_carries_half_the_heat": 1.5}, "heat_carriers_along_the_best_direction": {"median_speed_km_per_s": 2.9, "median_lifetime_ps": 1.2, "percent_of_heat_capacity_that_carries_half_the_heat": 1.0}, "heat_carriers_along_the_worst_direction": {"median_speed_km_per_s": 1.7, "median_lifetime_ps": 1.4, "percent_of_heat_capacity_that_carries_half_the_heat": 0.54}, "frequency_below_which_heat_is_carried_cm-1": {"50%": 82, "90%": 378}, "percent_of_heat_by_frequency_cm-1": {"0 to 50": 25, "50 to 100": 32, "100 to 150": 16, "150 to 200": 8, "200 to 250": 4, "250 to 300": 2, "300 to 350": 1, "350 to 400": 3, "400 to 450": 2, "450 to 500": 3, "over 500": 4}, "percent_of_heat_by_branch": {"1": 20, "2": 22, "3": 11, "4": 9, "5": 5, "6": 4, "7 to 54": 28}, "modes_that_carry_the_most_heat": [{"branch": 1, "at": "q = (0, 1/9, 1/5)", "equivalent_wavevectors": 4, "frequency_cm-1": 29, "speed_km_per_s": 4.6, "lifetime_ps": 5.7, "percent_of_heat": 3.0}, {"branch": 2, "at": "q = (0, 1/9, 1/5)", "equivalent_wavevectors": 4, "frequency_cm-1": 42, "speed_km_per_s": 4.6, "lifetime_ps": 5.1, "percent_of_heat": 2.6}, {"branch": 2, "at": "q = (1/9, 1/9, −2/9)", "equivalent_wavevectors": 4, "frequency_cm-1": 52, "speed_km_per_s": 5.1, "lifetime_ps": 3.7, "percent_of_heat": 2.4}, {"branch": 2, "at": "q = (1/9, 0, −1/45)", "equivalent_wavevectors": 2, "frequency_cm-1": 38, "speed_km_per_s": 4.1, "lifetime_ps": 7.5, "percent_of_heat": 2.0}, {"branch": 2, "at": "q = (1/9, 0, −2/9)", "equivalent_wavevectors": 2, "frequency_cm-1": 47, "speed_km_per_s": 4.9, "lifetime_ps": 5.0, "percent_of_heat": 1.9}, {"branch": 1, "at": "q = (0, 1/9, 0)", "equivalent_wavevectors": 2, "frequency_cm-1": 16, "speed_km_per_s": 2.5, "lifetime_ps": 22, "percent_of_heat": 1.6}, {"branch": 2, "at": "q = (0, 0, 1/5)", "equivalent_wavevectors": 2, "frequency_cm-1": 38, "speed_km_per_s": 4.3, "lifetime_ps": 5.8, "percent_of_heat": 1.6}, {"branch": 1, "at": "q = (0, 0, 1/5)", "equivalent_wavevectors": 2, "frequency_cm-1": 38, "speed_km_per_s": 4.5, "lifetime_ps": 4.9, "percent_of_heat": 1.4}], "heat_capacity_weighted_anharmonic_linewidth_percent_of_frequency": 6.7, "that_linewidth_without_four_phonon_scattering_percent": 3.9, "cubic_forces_at_classical_thermal_displacements_percent_of_harmonic": 19, "four_phonon_percent_of_heat_carrying_phonons_scattering": 40, "tunnelling_percent_of_conductivity": 35}, "ground_state": {"method": "r²SCAN+U", "program": "dft", "energy_above_hull_meV_per_atom": 53, "magnetic_order": "ferromagnetic"}, "notes_on_the_results": {"notes": ["The direction of the lowest principal value lies along b.", "The conductivity would be 55% higher without four-phonon scattering, and unchanged in the relaxation-time approximation.", "Our own correction for the longest sound waves, which phono3py's mesh samples poorly, gives 8% of the conductivity.", "The grains' walls are taken to scatter every phonon. The conductivity in grains includes 0.71 W/(m K) of tunnelling, which was calculated again with the walls' scattering added to the modes' widths. The values by axis within one grain include tunnelling.", "Tunnelling isn't calculated again for the mean values without four-phonon scattering and with one isotope of each element, but is held at 0.71 W/(m K).", "By the fitted force constants, the lowest optical mode at Γ is 58 cm⁻¹, with 82% of its kinetic energy on O (41% on O2 and 29% on O1) and 18% on C; and the lowest mode of the waves that double the cell, at q = (0, 1/2, 1/2), is 53 cm⁻¹, with 54% of its kinetic energy on O (20% on O3 and 19% on O1) and 36% on V. A mode can be low because its atoms are heavy, so these shares needn't show which atom is held most loosely.", "At 600 K its phonons are strongly damped. Heat then also shifts their frequencies, which is left out, and can change the value by a third or more.", "A separate calculation of its harmonic spectrum, by frozen waves, found no imaginary mode at its own wavevectors."]}, "run_times": {"this_property": ["Drawing of randomly displaced supercells: 2 s on 4 vCPUs (Intel Xeon).", "r²SCAN+U single point, 82 runs (spin-polarised): from 14 s (54 atoms, 12 k-points) to 2.0 min (90 atoms, 3×3×3 k-mesh) on 16 vCPUs, summing to 50 min.", "PBEsol+U single point, 4 runs (18 atoms, spin-polarised): from 8 s (24 k-points, light settings) to 15 s (48 k-points) on 4 vCPUs (Intel Xeon), summing to 47 s.", "PBEsol+U single point (18 atoms, 200 k-points, spin-polarised): 13 s on 16 vCPUs (AMD EPYC).", "PBEsol+U search for the lowest filling of the orbitals, 2 runs (18 atoms, 18 k-points, spin-polarised, light settings): 7 to 80 s each on 4 vCPUs (Intel Xeon).", "PBEsol+U relaxation, 2 runs (18 atoms, spin-polarised): 11 s (54 k-points, 2 steps) and 17 s (48 k-points, 11 steps) on 16 vCPUs (AMD EPYC).", "PBEsol+U single point with band energies, 3 runs (18 atoms, 200 k-points, spin-polarised): from 10 s (bands at 15 k-points) to 18 s (bands at 102 k-points) on 16 vCPUs, summing to 40 s.", "PBEsol+U DFPT permittivity and Born charges with their ground state (18 atoms, 120 k-points, further k-points of its own for the field's response, spin-polarised): 53 s on 16 vCPUs (AMD EPYC).", "phono3py and FourPhonon, phonon Boltzmann transport with three-phonon scattering and randomly sampled four-phonon processes, after a fit of force constants to given forces (18 atoms, 405 three-phonon q-points): 6.3 min on 16 vCPUs (AMD EPYC).", "Together these used 16 vCPU-hours."]}}